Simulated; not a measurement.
{"material": "PdSb₂ on 4H-SiC(0001)", "family": "contacts to silicon carbide", "design": {"semiconductor": "4H-SiC", "face": "(0001)", "contact": "PdSb2"}, "name": "PdSb₂ on 4H-SiC(0001)", "semiconductor": "4H-SiC", "semiconductor_face": "(0001)", "contact": "PdSb2", "contact_structure": "relaxed from COD 9012347", "contact_space_group": "Pa-3", "spin": "none, so any magnetic order is left out", "terminating_element": null, "segregated_element": null, "method": "Periodic cells of alternating semiconductor and contact, each with two interfaces and its own orientation of the contact, which takes the strain. The learned potential PET-MAD chose each cell's endings and arrangement. Our DFT code then relaxed all but the semiconductor's middle in r²SCAN (PAW, 480 eV). A barrier joins r²SCAN's Fermi level to the bulk's HSE06 band edges through the electrostatic potential in that middle, with spin–orbit coupling in the valence edge. It is the named face's, and the interface energy is the mean of that face's and the opposite one's. The interface energy is against the bulk semiconductor and the strained contact, whose strain energy is the learned potential's, at the chemical potentials given, and against the pure element for any added atoms. A relaxation has settled once its forces are under 0.12 eV/Å and the next step promises under 0.03 eV, or once they are under 0.35 eV/Å and two steps have gained under 0.03 eV.", "check_against_measurements": {"summary": "This method failed its comparison with measurements on such contacts. Against 8 published barriers of cleanly laid or reacted contacts on bare 6H-SiC, it was 0.39 eV off (root mean square), and 0.18 eV too high on average. Seven more, on oxygen-covered 3C-SiC, were 0.71 eV too low. Over all 15, the difference between two contacts was 0.51 eV off, which is worse than the 0.41 eV of predicting none, and had the right sign in only 12 of 23 pairs that differ by 0.2 eV or more. Most compounds, and interface energies, are unchecked. The calculated gaps are 0.11 to 0.14 eV under the measured ones in Hara's thesis (Kyoto University). So these values are this method's, and aren't known to be a real contact's.", "properties": {}}, "notes": ["with one cell, the barrier is that of the arrangement found, and another search could give a different one", "on this polar face the barrier is rough, as the potential's slope in the semiconductor's middle is followed in a straight line to the face", "every interface is clean and at 0 K; the search lets the outer 3 to 4 Å of each crystal mix, which for a reactive metal can take up most or all of the contact, as that may be only 11 Å thick", "the search is short and can miss the lowest arrangement, and the barriers have no image lowering or band bending", "the k-mesh is shifted to leave out the zone's centre, so states at a band's very edge aren't sampled; a negative barrier means that the Fermi level lies in the band, and its size is rough", "VASP supplied the band edges' small steps from the k-mesh to the true extrema, and the spin–orbit shift", "the search could add or remove outer atoms, so the element that meets the contact needn't be the one that usually ends this face"], "electron_barrier_eV": 1.57, "hole_barrier_eV": 1.57, "hse06_band_gap_eV": 3.14, "interface_energy_J_per_m2": 1.76, "values_are": "means over the cells", "cells_without_a_result": 0, "barrier_standard_error_eV": 0.27, "barrier_standard_error_is": "from the 0.27 eV by which such a contact's cells usually scatter", "chemical_potentials_against_the_elements_eV": {"Si": -0.36, "C": -0.36, "Pd": -0.52, "Sb": -0.26}, "cells": [{"contact_face": "(111)", "contact_strains_percent": [0.0, 0.0], "area_angstrom2": 73.7, "formula": "C81Pd20Sb25Si90", "electron_barrier_eV": 1.57, "hole_barrier_eV": 1.57, "interface_energy_J_per_m2": 1.76, "rough_electron_barrier_at_the_opposite_face_eV": 1.23, "k_mesh": [4, 4, 1], "largest_force_eV_per_angstrom": 0.068, "relaxation_settled": true, "thickest_mixed_layer_angstrom": 0.0, "contact_atoms": 45, "contact_atoms_over_3.6_angstrom_from_the_semiconductors": 28, "structure_from_the_learned_potential": {"lattice_angstrom": [[9.227, 0.0, 0.0], [-4.614, 7.991, 0.0], [-1.182, 4.124, 38.399]], "species": ["Sb", "Sb", "Sb", "Sb", "Sb", "Sb", "Sb", "Pd", "Pd", "Pd", "Pd", "Pd", "Pd", "Si", "Si", "Si", "Si", "Si", "Si", "Si", "Si", "Si", "C", "C", "C", "C", "C", "C", "C", "C", "C", "Si", "Si", "Si", "Si", "Si", "Si", "Si", "Si", "Si", "C", "C", "C", "C", "C", "C", "C", "C", "C", "Si", "Si", "Si", "Si", "Si", "Si", "Si", "Si", "Si", "C", "C", "C", "C", "C", "C", "C", "C", "C", "Si", "Si", "Si", "Si", "Si", "Si", "Si", "Si", "Si", "C", "C", "C", "C", "C", "C", "C", "C", "C", "Si", "Si", "Si", "Si", "Si", "Si", "Si", "Si", "Si", "C", "C", "C", "C", "C", "C", "C", "C", "C", "Si", "Si", "Si", "Si", "Si", "Si", "Si", "Si", "Si", "C", "C", "C", "C", "C", "C", "C", "C", "C", "Si", "Si", "Si", "Si", "Si", "Si", "Si", "Si", "Si", "C", "C", "C", "C", "C", "C", "C", "C", "C", "Si", "Si", "Si", "Si", "Si", "Si", "Si", "Si", "Si", "C", "C", "C", "C", "C", "C", "C", "C", "C", "Si", "Si", "Si", "Si", "Si", "Si", "Si", "Si", "Si", "C", "C", "C", "C", "C", "C", "C", "C", "C", "Si", "Si", "Si", "Si", "Si", "Si", "Si", "Si", "Si", "Pd", "Pd", "Pd", "Pd", "Pd", "Pd", "Sb", "Sb", "Sb", "Sb", "Sb", "Sb", "Sb", "Sb", "Sb", "Pd", "Pd", "Pd", "Pd", "Sb", "Sb", "Sb", "Sb", "Sb", "Sb", "Sb", "Sb", "Pd", "Pd", "Pd", "Pd", "Sb"], "cartesian_positions_angstrom": [[-2.142, 3.728, -16.581], [-1.903, 7.499, -16.318], [4.492, 6.136, -15.776], [7.176, 0.338, -15.81], [4.522, 2.607, -15.836], [0.64, 6.018, -15.795], [0.589, 2.204, -15.086], [-3.234, 7.481, -13.832], [-1.396, 4.132, -13.777], [6.134, 1.685, -13.665], [1.458, 4.463, -13.657], [4.453, 4.411, -13.663], [2.955, 1.81, -13.594], [-2.969, 5.438, -12.458], [-0.089, 5.666, -12.313], [-1.388, 7.775, -12.293], [2.989, 5.695, -12.272], [4.615, 2.617, -12.206], [-1.227, 2.29, -12.246], [1.242, 2.625, -12.193], [1.645, 7.816, -12.224], [8.932, -0.036, -12.201], [-3.068, 5.335, -10.51], [-0.007, 5.351, -10.429], [4.616, 2.661, -10.369], [-1.529, 7.984, -10.404], [3.053, 5.357, -10.4], [7.706, 2.622, -10.393], [1.524, 2.656, -10.346], [6.157, 0.003, -10.348], [-4.616, 7.969, -10.332], [4.614, 4.47, -9.822], [-1.538, 4.429, -9.837], [1.524, 4.458, -9.784], [3.068, 1.762, -9.768], [-3.066, 7.087, -9.786], [6.166, 1.77, -9.748], [-0.0, 7.105, -9.737], [3.071, 7.104, -9.697], [-0.003, 1.751, -9.703], [4.616, 4.449, -7.918], [-1.542, 4.437, -7.922], [3.076, 1.77, -7.884], [1.531, 4.445, -7.891], [6.151, 1.776, -7.869], [-3.07, 7.092, -7.89], [-0.001, 7.101, -7.862], [3.072, 7.101, -7.834], [-0.001, 1.768, -7.84], [3.076, 3.556, -7.262], [6.151, 3.558, -7.26], [-1.538, 6.205, -7.249], [4.613, 0.887, -7.234], [-0.005, 3.554, -7.248], [4.619, 6.212, -7.239], [1.542, 0.878, -7.235], [1.533, 6.211, -7.225], [7.685, 0.887, -7.214], [1.537, 6.212, -5.341], [4.614, 0.888, -5.347], [3.078, 3.553, -5.364], [4.617, 6.213, -5.35], [7.687, 0.888, -5.335], [6.152, 3.555, -5.362], [-1.537, 6.211, -5.355], [1.542, 0.884, -5.347], [-0.002, 3.554, -5.355], [3.077, 7.1, -4.72], [6.15, 1.779, -4.721], [4.615, 4.438, -4.726], [-3.073, 7.099, -4.722], [0.002, 1.776, -4.723], [-1.539, 4.439, -4.724], [-0.002, 7.101, -4.722], [3.077, 1.777, -4.724], [1.538, 4.437, -4.724], [3.076, 7.103, -2.836], [6.152, 1.776, -2.836], [4.614, 4.44, -2.836], [-3.076, 7.103, -2.836], [0.0, 1.776, -2.836], [-1.538, 4.44, -2.836], [0.0, 7.103, -2.836], [3.076, 1.776, -2.836], [1.538, 4.44, -2.836], [0.0, 0.0, -2.205], [7.69, 2.664, -2.205], [6.152, 5.327, -2.205], [-1.538, 7.991, -2.205], [1.538, 2.664, -2.205], [0.0, 5.327, -2.205], [1.538, 7.991, -2.205], [4.614, 2.664, -2.205], [3.076, 5.327, -2.205], [0.0, 0.0, -0.312], [7.69, 2.664, -0.312], [6.152, 5.327, -0.312], [-1.538, 7.991, -0.312], [1.538, 2.664, -0.312], [0.0, 5.327, -0.312], [1.538, 7.991, -0.312], [4.614, 2.664, -0.312], [3.076, 5.327, -0.312], [3.076, 7.103, 0.312], [6.152, 1.776, 0.312], [4.614, 4.44, 0.312], [-3.076, 7.103, 0.312], [0.0, 1.776, 0.312], [-1.538, 4.44, 0.312], [0.0, 7.103, 0.312], [3.076, 1.776, 0.312], [1.538, 4.44, 0.312], [3.076, 7.103, 2.199], [6.152, 1.776, 2.199], [4.614, 4.44, 2.199], [-3.076, 7.103, 2.199], [0.0, 1.776, 2.199], [-1.538, 4.44, 2.199], [0.0, 7.103, 2.199], [3.076, 1.776, 2.199], [1.538, 4.44, 2.199], [1.538, 6.215, 2.83], [4.614, 0.888, 2.83], [3.076, 3.552, 2.83], [4.614, 6.215, 2.83], [7.69, 0.888, 2.83], [6.152, 3.552, 2.83], [-1.538, 6.215, 2.83], [1.538, 0.888, 2.83], [0.0, 3.552, 2.83], [1.542, 6.215, 4.719], [4.614, 0.893, 4.719], [3.083, 3.559, 4.73], [4.616, 6.209, 4.73], [7.689, 0.887, 4.733], [6.144, 3.556, 4.73], [-1.54, 6.213, 4.719], [1.541, 0.889, 4.733], [-0.001, 3.555, 4.733], [3.082, 7.094, 5.348], [6.147, 1.783, 5.346], [4.614, 4.441, 5.384], [-3.078, 7.097, 5.346], [0.001, 1.777, 5.354], [-1.549, 4.44, 5.348], [0.0, 7.104, 5.32], [3.082, 1.788, 5.348], [1.546, 4.441, 5.346], [0.0, 7.104, 7.192], [3.087, 1.798, 7.239], [6.147, 1.785, 7.237], [3.088, 7.085, 7.24], [1.548, 4.442, 7.238], [-3.078, 7.096, 7.237], [-1.56, 4.441, 7.239], [0.0, 1.777, 7.255], [4.614, 4.442, 7.314], [1.551, 7.99, 7.802], [3.072, 0.015, 7.803], [-0.008, 5.319, 7.802], [4.617, 7.98, 7.872], [7.679, 2.67, 7.872], [1.547, 2.673, 7.872], [4.623, 2.658, 7.934], [3.065, 5.326, 7.935], [-3.072, 5.34, 7.935], [1.557, 7.974, 9.655], [3.082, 0.03, 9.656], [-0.029, 5.321, 9.655], [7.678, 2.666, 9.777], [4.618, 7.983, 9.777], [1.544, 2.675, 9.778], [4.647, 2.635, 9.901], [3.032, 5.315, 9.907], [-3.067, 5.373, 9.904], [-0.0, 7.105, 10.161], [-0.0, 1.778, 10.303], [6.221, 1.674, 10.464], [-3.021, 7.216, 10.467], [1.413, 4.434, 10.464], [3.06, 7.155, 10.48], [3.042, 1.74, 10.481], [-1.489, 4.431, 10.482], [4.616, 4.441, 10.566], [3.737, 5.844, 12.559], [6.291, 4.511, 12.582], [3.873, 2.944, 12.552], [6.967, 0.404, 12.635], [2.324, 0.494, 12.637], [-0.051, 4.415, 12.626], [0.005, 7.098, 12.668], [0.006, 1.769, 12.888], [-3.491, 6.666, 14.122], [5.998, 2.353, 14.122], [2.142, 4.276, 14.068], [-1.197, 5.052, 15.015], [2.372, 7.056, 15.013], [3.469, 1.157, 15.027], [0.008, 1.767, 16.051], [4.61, 7.12, 16.527], [0.016, 7.074, 16.444], [6.962, 3.089, 16.525], [2.286, 3.11, 16.473], [4.622, 4.438, 16.857], [-2.29, 7.021, 17.889], [5.81, 1.063, 17.853], [1.126, 5.1, 17.933], [2.223, 1.745, 18.767], [3.53, 7.808, 18.942], [-1.171, 3.708, 18.945], [4.531, 4.3, 19.72], [4.541, 1.638, 20.083], [0.139, 1.844, 20.396], [2.323, 5.721, 20.283], [-2.431, 5.725, 20.257], [-0.011, 7.018, 20.596]]}, "structure_relaxed_in_r2scan": {"lattice_angstrom": [[9.227, 0.0, 0.0], [-4.614, 7.991, 0.0], [-1.003, 4.275, 38.414]], "species": ["Sb", "Sb", "Sb", "Sb", "Sb", "Sb", "Sb", "Pd", "Pd", "Pd", "Pd", "Pd", "Pd", "Si", "Si", "Si", "Si", "Si", "Si", "Si", "Si", "Si", "C", "C", "C", "C", "C", "C", "C", "C", "C", "Si", "Si", "Si", "Si", "Si", "Si", "Si", "Si", "Si", "C", "C", "C", "C", "C", "C", "C", "C", "C", "Si", "Si", "Si", "Si", "Si", "Si", "Si", "Si", "Si", "C", "C", "C", "C", "C", "C", "C", "C", "C", "Si", "Si", "Si", "Si", "Si", "Si", "Si", "Si", "Si", "C", "C", "C", "C", "C", "C", "C", "C", "C", "Si", "Si", "Si", "Si", "Si", "Si", "Si", "Si", "Si", "C", "C", "C", "C", "C", "C", "C", "C", "C", "Si", "Si", "Si", "Si", "Si", "Si", "Si", "Si", "Si", "C", "C", "C", "C", "C", "C", "C", "C", "C", "Si", "Si", "Si", "Si", "Si", "Si", "Si", "Si", "Si", "C", "C", "C", "C", "C", "C", "C", "C", "C", "Si", "Si", "Si", "Si", "Si", "Si", "Si", "Si", "Si", "C", "C", "C", "C", "C", "C", "C", "C", "C", "Si", "Si", "Si", "Si", "Si", "Si", "Si", "Si", "Si", "C", "C", "C", "C", "C", "C", "C", "C", "C", "Si", "Si", "Si", "Si", "Si", "Si", "Si", "Si", "Si", "Pd", "Pd", "Pd", "Pd", "Pd", "Pd", "Sb", "Sb", "Sb", "Sb", "Sb", "Sb", "Sb", "Sb", "Sb", "Pd", "Pd", "Pd", "Pd", "Sb", "Sb", "Sb", "Sb", "Sb", "Sb", "Sb", "Sb", "Pd", "Pd", "Pd", "Pd", "Sb"], "cartesian_positions_angstrom": [[-2.364, 3.541, -16.512], [-2.023, 7.358, -16.388], [4.3, 5.951, -15.884], [6.985, 0.114, -15.81], [4.154, 2.68, -15.908], [0.471, 5.878, -15.797], [0.57, 2.021, -15.014], [-3.356, 7.42, -13.86], [-1.496, 3.997, -13.797], [6.009, 1.644, -13.714], [1.294, 4.337, -13.594], [4.632, 4.636, -13.576], [3.019, 1.705, -13.638], [-2.809, 5.499, -12.365], [-0.202, 5.579, -12.29], [-1.39, 7.714, -12.332], [2.871, 5.571, -12.308], [4.588, 2.718, -12.251], [-1.44, 2.299, -12.23], [1.353, 2.481, -12.166], [2.023, 7.904, -12.259], [9.123, 0.291, -12.156], [-3.047, 5.356, -10.455], [-0.006, 5.346, -10.404], [4.626, 2.677, -10.398], [-1.502, 7.988, -10.424], [3.064, 5.366, -10.415], [7.702, 2.65, -10.374], [1.533, 2.672, -10.33], [6.208, 0.009, -10.386], [-4.575, 8.01, -10.303], [4.624, 4.476, -9.829], [-1.531, 4.45, -9.792], [1.534, 4.468, -9.783], [3.089, 1.768, -9.784], [-3.031, 7.112, -9.767], [6.164, 1.774, -9.76], [0.034, 7.115, -9.775], [3.103, 7.116, -9.713], [0.007, 1.782, -9.68], [4.623, 4.456, -7.916], [-1.532, 4.443, -7.894], [3.087, 1.776, -7.889], [1.542, 4.453, -7.886], [6.157, 1.782, -7.874], [-3.054, 7.106, -7.876], [0.019, 7.113, -7.882], [3.091, 7.108, -7.844], [0.004, 1.785, -7.825], [3.086, 3.561, -7.265], [6.154, 3.562, -7.258], [-1.521, 6.218, -7.248], [4.622, 0.893, -7.242], [0.007, 3.567, -7.235], [4.633, 6.218, -7.242], [1.553, 0.889, -7.235], [1.548, 6.221, -7.235], [7.691, 0.894, -7.22], [1.543, 6.218, -5.345], [4.618, 0.89, -5.35], [3.082, 3.555, -5.363], [4.623, 6.216, -5.349], [7.691, 0.891, -5.337], [6.155, 3.556, -5.359], [-1.529, 6.216, -5.353], [1.546, 0.889, -5.345], [0.004, 3.559, -5.346], [3.081, 7.104, -4.721], [6.153, 1.781, -4.722], [4.618, 4.441, -4.726], [-3.068, 7.104, -4.723], [0.004, 1.78, -4.722], [-1.535, 4.443, -4.723], [0.005, 7.105, -4.722], [3.082, 1.78, -4.724], [1.544, 4.442, -4.724], [3.076, 7.103, -2.836], [6.152, 1.776, -2.836], [4.614, 4.44, -2.836], [-3.076, 7.103, -2.836], [0.0, 1.776, -2.836], [-1.538, 4.44, -2.836], [0.0, 7.103, -2.836], [3.076, 1.776, -2.836], [1.538, 4.44, -2.836], [0.0, 0.0, -2.205], [7.69, 2.664, -2.205], [6.152, 5.327, -2.205], [-1.538, 7.991, -2.205], [1.538, 2.664, -2.205], [0.0, 5.327, -2.205], [1.538, 7.991, -2.205], [4.614, 2.664, -2.205], [3.076, 5.327, -2.205], [0.0, 0.0, -0.312], [7.69, 2.664, -0.312], [6.152, 5.327, -0.312], [-1.538, 7.991, -0.312], [1.538, 2.664, -0.312], [0.0, 5.327, -0.312], [1.538, 7.991, -0.312], [4.614, 2.664, -0.312], [3.076, 5.327, -0.312], [3.076, 7.103, 0.312], [6.152, 1.776, 0.312], [4.614, 4.44, 0.312], [-3.076, 7.103, 0.312], [0.0, 1.776, 0.312], [-1.538, 4.44, 0.312], [0.0, 7.103, 0.312], [3.076, 1.776, 0.312], [1.538, 4.44, 0.312], [3.076, 7.103, 2.199], [6.152, 1.776, 2.199], [4.614, 4.44, 2.199], [-3.076, 7.103, 2.199], [0.0, 1.776, 2.199], [-1.538, 4.44, 2.199], [0.0, 7.103, 2.199], [3.076, 1.776, 2.199], [1.538, 4.44, 2.199], [1.538, 6.215, 2.83], [4.614, 0.888, 2.83], [3.076, 3.552, 2.83], [4.614, 6.215, 2.83], [7.69, 0.888, 2.83], [6.152, 3.552, 2.83], [-1.538, 6.215, 2.83], [1.538, 0.888, 2.83], [0.0, 3.552, 2.83], [1.542, 6.215, 4.715], [4.612, 0.895, 4.714], [3.081, 3.56, 4.726], [4.616, 6.209, 4.726], [7.688, 0.887, 4.73], [6.142, 3.556, 4.725], [-1.543, 6.214, 4.714], [1.54, 0.89, 4.73], [-0.002, 3.554, 4.73], [3.082, 7.094, 5.348], [6.145, 1.784, 5.347], [4.612, 4.442, 5.382], [-3.078, 7.098, 5.349], [-0.001, 1.777, 5.358], [-1.552, 4.44, 5.347], [-0.002, 7.106, 5.316], [3.081, 1.789, 5.347], [1.544, 4.443, 5.348], [-0.002, 7.108, 7.177], [3.084, 1.802, 7.233], [6.144, 1.786, 7.232], [3.088, 7.087, 7.235], [1.544, 4.444, 7.235], [-3.08, 7.1, 7.236], [-1.564, 4.438, 7.231], [-0.001, 1.778, 7.253], [4.612, 4.445, 7.315], [1.548, 7.989, 7.801], [3.074, 0.019, 7.804], [-0.016, 5.325, 7.798], [4.615, 7.983, 7.879], [7.676, 2.668, 7.877], [1.544, 2.675, 7.878], [4.62, 2.657, 7.929], [3.059, 5.33, 7.934], [-3.07, 5.344, 7.932], [1.554, 7.966, 9.65], [3.09, 0.04, 9.654], [-0.043, 5.331, 9.643], [7.676, 2.665, 9.772], [4.617, 7.986, 9.776], [1.539, 2.678, 9.776], [4.648, 2.642, 9.895], [3.027, 5.315, 9.913], [-3.068, 5.379, 9.901], [-0.002, 7.106, 10.16], [-0.003, 1.78, 10.313], [6.217, 1.672, 10.454], [-3.016, 7.223, 10.459], [1.395, 4.44, 10.455], [3.062, 7.16, 10.476], [3.037, 1.752, 10.475], [-1.491, 4.425, 10.477], [4.618, 4.442, 10.541], [3.734, 5.798, 12.56], [6.257, 4.479, 12.584], [3.86, 2.931, 12.57], [6.951, 0.395, 12.636], [2.307, 0.468, 12.638], [-0.065, 4.406, 12.62], [-0.004, 7.077, 12.64], [-0.008, 1.755, 12.868], [-3.509, 6.676, 14.111], [6.021, 2.319, 14.131], [2.084, 4.243, 14.08], [-1.257, 5.067, 15.014], [2.369, 7.014, 14.995], [3.486, 1.159, 15.015], [0.021, 1.754, 16.018], [4.599, 7.112, 16.513], [-0.005, 7.067, 16.463], [6.966, 3.08, 16.514], [2.294, 3.09, 16.485], [4.622, 4.434, 16.86], [-2.314, 7.022, 17.911], [5.854, 1.031, 17.856], [1.121, 5.111, 17.929], [2.279, 1.736, 18.769], [3.566, 7.797, 18.946], [-1.141, 3.703, 18.933], [4.557, 4.293, 19.742], [4.592, 1.595, 20.106], [0.198, 1.855, 20.396], [2.339, 5.724, 20.274], [-2.434, 5.694, 20.27], [-0.028, 6.957, 20.635]]}}], "notes_on_the_results": {"notes": ["the chemical potentials given are in the middle of the range that the two crystals allow; the search could add or remove atoms at those, as if from a reservoir, and the interface energy includes what that gained; had the two crystals been their only source, with pure elements left over, the same cells would give about 2.5 J/m², or less if those elements reacted in turn"]}, "run_times": ["structure search with the learned potential PET-MAD (216 atoms): 746 s on 16 vCPUs (AMD EPYC).", "r²SCAN relaxation in our DFT code (216 atoms): 219 s on 16 vCPUs (AMD EPYC).", "r²SCAN single point in our DFT code (216 atoms): 795 s on 16 vCPUs (AMD EPYC)."]}